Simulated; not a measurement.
{"formula": "CsCdAuS2", "space_group": "Cmme", "property": "Seebeck coefficient against doping and temperature", "of": {"carriers": "holes"}, "method": {"name": "Boltzmann equation at a constant relaxation time, on r²SCAN's bands with spin–orbit coupling and without rVV10", "program": "The DFT code and BoltzTraP2 26.3.1", "known_error": "In our only tests with gaps over 1 eV in r²SCAN, on three oxides and TiCoSb, whose gaps reach 2.2 eV, it fell short of all 14 measured coefficients, typically by a third."}, "notes": ["BoltzTraP2 interpolated the bands from 240 k-points that symmetry leaves distinct, and misses further points near the edges by about 2 meV.", "Each mass is that of one parabolic band with as many holes and the same conductivity or Seebeck coefficient.", "The values without an axis are for grains of all orientations side by side.", "While one sign of carrier conducts, the coefficient depends on how the relaxation time changes with energy, and not on its length. The second set of values has scattering in proportion to the density of states, which in doped crystals missed measurements by more, nearly always falling short, and sometimes had the wrong sign.", "The highest power factor is sought among the dopings of 10¹⁷ to 10²¹ per cm³ that give the coefficient the carriers' own sign, and leave the Fermi level within 0.5 eV of the gap.", "Doping only moves the Fermi level in the static crystal's bands, which is crude at 10²¹ per cm³. Phonon drag and polarons are left out, and whether the crystal can be so doped or so heated isn't calculated.", "The remaining notes are on the crystal's structure and ground state.", "The gap in r²SCAN+rVV10 is typically 20 to 30% too narrow, by our tests.", "With spin–orbit coupling a gap in r²SCAN+rVV10 is usually too narrow, so it needn't be nearer the real one than the gap without."], "structure": {"cell": {"a": 6.532, "b": 13.949, "c": 6.056}, "sites": [["Cs", "4g", 0, 0.25, 0.2713], ["Cd", "4a", 0.25, 0, 0], ["Au", "4d", 0, 0, 0.5], ["S", "8m", 0, 0.1103, 0.7869]], "relaxed_in": "r²SCAN+rVV10", "starting_structure": "a measured one from the Crystallography Open Database"}, "values": {"net_doping_per_cm3": [1e+18, 1e+19, 1e+20, 1e+21], "seebeck_coefficient_microvolt_per_K": {"300 K": [538, 345, 185, 76], "600 K": [679, 481, 291, 124], "900 K": [736, 538, 342, 156]}, "seebeck_coefficient_with_scattering_by_density_of_states_microvolt_per_K": {"300 K": [439, 245, 78, 36], "600 K": [564, 367, 182, 68], "900 K": [643, 445, 253, 99]}, "seebeck_coefficient_by_axis_microvolt_per_K": {"a": {"300 K": [544, 351, 193, 82], "600 K": [686, 489, 298, 123], "900 K": [734, 536, 339, 147]}, "b": {"300 K": [513, 318, 152, 45], "600 K": [635, 437, 248, 98], "900 K": [698, 500, 305, 130]}, "c": {"300 K": [551, 358, 196, 72], "600 K": [693, 496, 305, 145], "900 K": [769, 571, 376, 199]}}, "conductivity_over_relaxation_time_1e18_per_ohm_m_s": {"300 K": [0.028, 0.28, 2.6, 20], "600 K": [0.022, 0.22, 2.1, 17], "900 K": [0.018, 0.18, 1.8, 15]}, "conductivity_over_relaxation_time_by_axis_1e18_per_ohm_m_s": {"a": {"300 K": [0.052, 0.51, 4.9, 42], "600 K": [0.043, 0.43, 4.2, 37], "900 K": [0.036, 0.36, 3.5, 31]}, "b": {"300 K": [0.019, 0.19, 1.6, 6.8], "600 K": [0.011, 0.11, 1.0, 6.2], "900 K": [0.0075, 0.075, 0.72, 5.2]}, "c": {"300 K": [0.013, 0.13, 1.3, 9.9], "600 K": [0.011, 0.11, 1.1, 9.4], "900 K": [0.01, 0.1, 1.0, 9.5]}}, "fermi_level_below_the_valence_band_top_eV": {"300 K": [-0.09, -0.03, 0.05, 0.17], "600 K": [-0.26, -0.14, -0.01, 0.15], "900 K": [-0.46, -0.28, -0.1, 0.11]}, "conductivity_mass_in_electron_masses": {"300 K": [1.0, 1.0, 1.1, 1.4], "600 K": [1.3, 1.3, 1.3, 1.6], "900 K": [1.6, 1.6, 1.6, 1.9]}, "seebeck_mass_in_electron_masses": {"300 K": [1.4, 1.5, 1.8, 2.6], "600 K": [2.1, 2.1, 2.2, 2.3], "900 K": [2.2, 2.2, 2.2, 2.1]}, "highest_power_factor_over_relaxation_time_1e10_W_per_m_K2_s": {"300 K": 14, "600 K": 28, "900 K": 38}, "doping_at_that_power_factor_per_cm3": {"300 K": 5e+20, "600 K": 6e+20, "900 K": 8e+20}, "seebeck_coefficient_at_that_power_factor_microvolt_per_K": {"300 K": 111, "600 K": 158, "900 K": 177}, "gap_of_these_bands_eV": 2.44}, "ground_state": {"method": "r²SCAN+rVV10", "program": "dft", "energy_above_hull_meV_per_atom": 0, "magnetic_order": "none"}, "notes_on_the_results": {"notes": ["The bands have a gap of 2.44 eV, against a gap of 2.58 eV without spin–orbit coupling.", "Within 0.3 eV of their top, the valence bands have maxima at the zone-boundary point k = (0, 0, 0.5) (one valley), at the zone-boundary point k = (0, 1, 0.5) (one valley, 0.07 eV lower) and at the zone-boundary point k = (0, 1, 0.5) (one valley, 0.17 eV lower). Here k is in the reciprocal axes of the conventional cell. Valleys with a barrier of under 15 meV between them count as one."]}, "run_times": {"this_property": ["r²SCAN single point, 2 runs (10 atoms): 12 s (36 k-points) and 30 s (144 k-points) on 4 vCPUs (Intel Xeon).", "r²SCAN single point with band energies, 3 runs (10 atoms, 36 k-points): from 14 s (bands at 20 k-points) to 35 s (bands at 64 k-points) on 4 vCPUs (Intel Xeon), summing to 66 s.", "r²SCAN+SOC single point with band energies, 4 runs (10 atoms, 36 k-points): from 10 s (bands at 13 k-points) to 35 s (bands at 124 k-points) on 16 vCPUs (AMD EPYC), summing to 77 s.", "BoltzTraP2, band interpolation and Boltzmann transport (10 atoms, 9 bands, 240 irreducible k-points): 7 s on 4 vCPUs (AMD EPYC).", "BoltzTraP2, band interpolation and search for valleys (10 atoms, 9 bands, 240 irreducible k-points): 6 s on 4 vCPUs (AMD EPYC).", "Together these used 29 vCPU-minutes."]}}